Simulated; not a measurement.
{"formula": "BaMg3Pt2", "space_group": "C2/m", "property": "relaxed structure and formation energy", "method": {"name": "r²SCAN", "program": "our DFT code", "known_error": "On alloys and other crystals with few anions or none in our tests, it missed measured formation enthalpies by 0.05 eV per atom and volumes by 1.5% on average. Its competing phases and elements may have used any of our builds. Put on one zero, their energies agreed within 0.13 meV per atom in nine of ten, but about one magnetic run in fifty ended in another state."}, "notes": ["A learned potential took the relaxation's first steps, and DFT finished it. No distortion of lower symmetry was looked for, except any that an order of spins or orbitals brings, so the crystal may be unstable against one.", "The values with spin–orbit coupling rest on a further run, with no atom moved. All the others leave it out. In our tests on six compounds, our DFT code and VASP differed by 0.01 eV per atom on average in the coupling's effect on the formation energy.", "The hull is built from a list of measured and predicted phases of these elements, in the same method. Most of those were relaxed by a learned potential and then loosely by DFT, which in a few left the potential's cell as it was.", "In our tests the cohesive energies of 22 transition metals missed by 0.4 eV per atom on average, and a compound carries its elements' errors in proportion.", "The states at the Fermi level are averaged over about 0.1 eV.", "A label such as Mg1 counts that element's sites, in the structure's order.", "The formation energy is relative to bcc Ba, hcp Mg and fcc Pt."], "structure": {"cell": {"a": 16.318, "b": 4.389, "c": 8.665, "beta": 115.83}, "sites": [["Ba", "4i", 0.1509, 0, 0.0753], ["Mg", "4i", 0.0342, 0, 0.3559], ["Mg", "4i", 0.32, 0, 0.5554], ["Mg", "4i", 0.4026, 0, 0.3146], ["Pt", "4i", 0.1798, 0, 0.6475], ["Pt", "4i", 0.4853, 0, 0.8341]], "relaxed_in": "r²SCAN", "before_relaxation": {"source": "a calculated one from the Alexandria database", "space_group": "C2/m", "cell": {"a": 16.432, "b": 4.431, "c": 8.701, "beta": 115.99}, "sites": [["Ba", "4i", 0.1508, 0, 0.0742], ["Mg", "4i", 0.0341, 0, 0.3551], ["Mg", "4i", 0.3201, 0, 0.5557], ["Mg", "4i", 0.4019, 0, 0.3138], ["Pt", "4i", 0.1808, 0, 0.6486], ["Pt", "4i", 0.4858, 0, 0.8335]]}}, "values": {"formation_energy_eV_per_atom": -0.721, "energy_above_hull_meV_per_atom": 25, "cohesive_energy_eV_per_atom": 3.81, "band_gap_eV": 0.0, "states_at_fermi_level_per_eV_per_atom": 0.32, "unenhanced_sommerfeld_coefficient_mJ_per_K2_per_mol_of_atoms": 0.76, "density_g_per_cm3": 7.14, "volume_Å3_per_atom": 23.27, "magnetic_order": "none", "formation_energy_with_spin_orbit_eV_per_atom": -0.691, "band_gap_with_spin_orbit_eV": 0.0, "states_at_fermi_level_with_spin_orbit_per_eV_per_atom": 0.34, "dimensions_of_bonding": 3, "is_polar": false, "nearest_neighbours_Å": {"Mg–Pt": 2.61, "Ba–Pt": 3.4}, "neighbours": {"Ba": "7 Pt at 3.40 to 3.94 Å and 8 Mg at 3.64 to 3.86 Å", "Mg1": "3 Pt (1 at 2.61 and 2 at 2.68 Å), 7 Mg at 2.98 to 3.39 Å and 2 Ba at 3.64 and 3.68 Å [1 more Pt at 3.48 Å]", "Mg2": "4 Pt (2 at 2.73 and 2 at 2.81 Å), 5 Mg (1 at 2.94, 2 at 3.01 and 2 at 3.08 Å) and 3 Ba (2 at 3.74 and 1 at 3.86 Å)", "Mg3": "3 Pt (1 at 2.66 and 2 at 2.67 Å), 6 Mg (1 at 2.94, 2 at 2.98 and 3 at 3.39 Å) and 3 Ba (1 at 3.71 and 2 at 3.80 Å)", "Pt1": "6 Mg at 2.61 to 2.81 Å and 3 Ba (2 at 3.53 and 1 at 3.94 Å) [1 more Mg at 3.48 Å]", "Pt2": "4 Mg (1 at 2.66, 2 at 2.68 and 1 at 2.73 Å), 1 Pt at 2.70 Å and 4 Ba (2 at 3.40 and 2 at 3.45 Å)"}, "lowest_mixture_of_other_formulas": [{"formula": "Mg2Pt", "space_group": "I4/mcm", "share_of_atoms": 0.5, "formation_energy_eV_per_atom": -0.739, "structure_is_from": "the Materials Project"}, {"formula": "BaMgPt", "space_group": "P4/nmm", "share_of_atoms": 0.5, "formation_energy_eV_per_atom": -0.753, "structure_is_from": "OQMD"}], "energy_above_that_mixture_meV_per_atom": 25}, "notes_on_the_results": {"notes": ["Another structure of this formula, one from Alexandria in space group C2/m too, lies 4 meV per atom above the crystal, which counts as a tie, and its volume is about 2% smaller.", "No lower state came from starting with parallel spins."]}, "run_times": {"relaxation_and_ground_state": ["The learned potential PET-MAD, first guess at the structure, which DFT may not use (12 atoms): 14 s on 4 vCPUs (AMD EPYC).", "Our DFT code, r²SCAN single point, 2 runs (12 atoms): 27 s (120 k-points, light settings) and 42 s (36 k-points, spin-polarised) on 4 vCPUs (Intel Xeon).", "Our DFT code, r²SCAN single point, 3 runs (12 atoms): from 12 s (120 k-points, spin-polarised, light settings) to 18 s (384 k-points) on 16 vCPUs (Intel Xeon), summing to 45 s.", "Our DFT code, r²SCAN relaxation (12 atoms, 144 k-points, 5 steps): 22 s on 16 vCPUs (Intel Xeon).", "Our DFT code, r²SCAN single point with band energies (12 atoms, 200 k-points, bands at 239 k-points): 27 s on 16 vCPUs (Intel Xeon).", "Our DFT code, r²SCAN single point with density of states (12 atoms, 80 k-points, 640-point k-mesh for the density of states): 23 s on 16 vCPUs (Intel Xeon).", "Our DFT code, r²SCAN+SOC single point with density of states (12 atoms, 80 k-points, 640-point k-mesh for the density of states): 76 s on 16 vCPUs (Intel Xeon).", "Together these used 57 vCPU-minutes."]}}